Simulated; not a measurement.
{"formula": "SrMgB12", "space_group": "P4/mmm", "property": "band gap", "method": {"name": "HSE06, without phonons or spin–orbit coupling, but for the values that name the coupling", "program": "dft", "known_error": "In our tests on 27 semiconductors to which it gave under 1 eV, HSE06 missed the measured gap by 0.2 eV on average."}, "structure": {"cell": {"a": 4.146, "c": 8.28}, "sites": [["Sr", "1a", 0, 0, 0], ["Mg", "1b", 0, 0, 0.5], ["B", "2h", 0.5, 0.5, 0.103], ["B", "2h", 0.5, 0.5, 0.4007], ["B", "8t", 0.2022, 0.5, 0.2537]], "relaxed_in": "r²SCAN", "starting_structure": "a calculated one from the Alexandria database"}, "values": {"band_gap_eV": 0.75, "gap_type": "direct", "valence_top_at": "Γ", "conduction_bottom_at": "Γ", "least_direct_gap_eV": 0.75, "band_gap_with_spin_orbit_eV": 0.76}, "ground_state": {"method": "r²SCAN", "program": "dft", "energy_above_hull_meV_per_atom": 65, "band_gap_eV": 0.34, "magnetic_order": "none"}, "notes_on_the_results": {"notes": ["The valence bands are as high at X, to within 0.01 eV.", "The gap with spin–orbit coupling is HSE06's, plus the 0.01 eV that the coupling adds to the gap in r²SCAN on this structure."]}, "run_times": {"this_property": ["HSE06 single point with band energies (14 atoms, 128 k-points, bands at 1 k-point): 10 s on 16 vCPUs (AMD EPYC).", "r²SCAN+SOC single point with band energies (14 atoms, 100 k-points, with a search for the band edges over many further k-points): 9 s on 16 vCPUs (AMD EPYC).", "Together these used 5.1 vCPU-minutes.", "Of these, the runs added for a study of the band edges with spin–orbit coupling (methods run: r²SCAN+SOC) used 2.4 vCPU-minutes.", "A calculation may also rest on runs that weren't added for it."]}}